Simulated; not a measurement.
{"formula": "CeOs2", "space_group": "Fd-3m", "property": "plasma frequency and Fermi velocity", "method": {"name": "r²SCAN", "program": "The DFT code and BoltzTraP2 26.3.1", "known_error": "In our tests on 28 metals, its plasma frequencies missed the measured ones by 13% in the median and were mostly too high, most of all in the magnets Fe and FeSn, at 1.7 and 2.6 times the measured."}, "notes": ["BoltzTraP2 interpolated the bands from 1059 irreducible k-points. The sums over the Fermi surface are at 300 K, without spin–orbit coupling. The plasma frequency is Drude's, unscreened. All electrons are taken to have one mean free path λ, which isn't calculated. Correlations that make electrons heavier are left out.", "Where Ce's 4f states lie at the Fermi level, their correlation can make the real velocity and plasma frequency far lower.", "The remaining notes are on the crystal's structure and ground state.", "A real form can lie above another if it is made at high pressure or temperature. DFT can also misrank two forms, as r²SCAN puts rutile above anatase, and hcp Co above bcc.", "r²SCAN leaves the 4f electron of trivalent Ce at the Fermi level, which can make an insulator a metal. A partly filled 4f shell has several states in r²SCAN, and a calculation can end in one that is up to 0.1 eV per atom above the lowest."], "caution": "The crystal's structure or ground state is in some doubt; see the notes after the results.", "structure": {"origin_choice": 2, "cell": {"a": 7.591}, "sites": [["Ce", "8a", 0.125, 0.125, 0.125], ["Os", "16d", 0.5, 0.5, 0.5]], "relaxed_in": "r²SCAN", "starting_structure": "a measured one from the Crystallography Open Database"}, "values": {"plasma_frequency_eV": 2.2, "rms_fermi_velocity_1e5_m_per_s": 1.93, "resistivity_times_mean_free_path_1e-16_ohm_m2": 22.5}, "ground_state": {"method": "r²SCAN", "program": "dft", "energy_above_hull_meV_per_atom": 15, "magnetic_order": "none"}, "notes_on_the_results": {"notes": ["On their own k-mesh, these sums have 0.90 states per eV and atom at the Fermi level.", "The remaining notes are on the crystal's structure and ground state.", "The crystal lies 15 meV per atom above another structure of this formula, one from the Materials Project in space group P6_3/mmc.", "Spin–orbit coupling takes the ground state's density of states at the Fermi level from 0.90 to 1.16 per eV per atom. So large a change may come from a sharp peak, and is then unreliable."]}, "run_times": {"this_property": ["r²SCAN single point with band energies, 7 runs (6 atoms, 432 k-points): from 14 s (bands at 35 k-points) to 37 s (bands at 320 k-points) on 4 vCPUs (AMD EPYC), summing to 3.0 min.", "r²SCAN single point with band energies, 2 runs (6 atoms, 432 k-points): 12 s (bands at 413 k-points) and 38 s (bands at 1,059 k-points) on 16 vCPUs (AMD EPYC).", "BoltzTraP2, band interpolation and Boltzmann transport, 5 runs (6 atoms): from 5 s (13 bands, 35 irreducible k-points) to 22 s (14 bands, 1,059 irreducible k-points) on 4 vCPUs (Intel Xeon), summing to 47 s.", "Together these used 28 vCPU-minutes."]}}